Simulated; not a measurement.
{"material": "amorphous Hf₇₂Mg₂₁Si₇ oxide", "family": "amorphous high-κ oxides", "design": {"base": "Hf", "second": "Si", "second_percent": 7, "third": "Mg", "third_percent": 21, "fourth": null, "fourth_percent": 0, "nitrogen": 0}, "nominal_atomic_percent": {"Hf": 25.81, "Mg": 7.53, "O": 64.16, "Si": 2.51}, "method": "One cell of this glass, which learned potentials quenched from the melt and DFT then relaxed. One cell's values scatter about the glass's. Springs kept the hot anions from pairing. So fast a quench leaves more disorder than a real glass has, and the composition may really crystallise or unmix. VASP then calculated the cells in r²SCAN+rVV10 at one k-point, without spin. A cell counts as relaxed if no force is over 0.15 eV/Å. A learned potential proposes how the ions follow a strain or a field, and directions in which it slides are pinned. That can leave one cell's modulus a fifth too high. The moduli are Voigt's averages, an upper bound. Neighbours are counted within 1.32 times the cation's usual distance to its three nearest anions, and their means are over the cations. The mean bond length averages each kind of bond's median. The formation energy is from the elements' crystals and molecules, whose runs had their own cutoff and k-meshes, with no correction. The electrons' responses are plain r²SCAN's. The spectrum is of independent electrons on a finer mesh, with the empty bands raised by HSE06's shift. Tauc's line is fitted where α is 30,000 to 200,000 per cm, and no gap is given where it ends well below the cells' lowest transitions. The index is at 633 nm, from ε∞ in a finite field, with that spectrum's dispersion.", "check_against_measurements": {"summary": "Against measurements on dense films and bulk glasses of oxides and oxynitrides, this method's mean error, and its root-mean-square error in a change, were: density 1% low and 5% (45 cases); Young's modulus 18% low and 21% (29 cases); index 1% high and 3% (34 cases); dielectric constant κ 3% low and 37% (76 cases); Tauc gap 13% low and 23% (31 cases, and 1 with no value). Over amorphous materials of all sorts, they were 1% high and 2% for 50 bond lengths, and 1% high and 13% for 53 coordination numbers. No formation energy or thermal conductivity was compared.", "properties": {"density": {"bar": "met", "least_change_taken_as_resolved": "12%"}, "Young's modulus": {"bar": "missed, with an error in a change of 21% (23% among films), against a bar of 11% and 64% for predicting no change", "least_change_taken_as_resolved": "26%"}, "refractive index": {"bar": "missed, with an error in a change of 4.1% among films, against a bar of 3.5% and 19% for predicting no change", "least_change_taken_as_resolved": "7%"}, "dielectric constant κ": {"bar": "missed, with an error in a change of 37% (45% among films), against a bar of 15% and 90% for predicting no change", "least_change_taken_as_resolved": "57%"}, "Tauc gap": {"bar": "missed, with an error in a change of 23%, against a bar of 9% and 39% for predicting no change", "least_change_taken_as_resolved": "26%"}, "mean bond length": {"bar": "missed, with an error in a change of 2.7% among films, against a bar of 2% and 22% for predicting no change", "least_change_taken_as_resolved": "4%"}, "mean coordination number": {"bar": "missed, with an error in a change of 13% (15% among films), against a bar of 10% and 69% for predicting no change", "least_change_taken_as_resolved": "17%"}}}, "atoms_in_the_cell": {"Hf": 26, "Mg": 7, "O": 65, "Si": 3}, "density_g_per_cm3": 8.052, "youngs_modulus_gpa": 134.261, "mean_coordination": 6.028, "mean_bond_length_angstrom": 2.061, "formation_energy_ev_per_atom": -3.54, "static_dielectric_constant": 15.551, "refractive_index": 1.991, "tauc_gap_ev": 5.6, "bulk_modulus_gpa": 108.839, "shear_modulus_gpa": 51.862, "electronic_dielectric_constant": 3.858, "hse06_gap_between_levels_at_gamma_ev": 5.355, "failures": [], "structure_from_the_learned_potential": {"cubic_cell_side_angstrom": 10.719, "positions_angstrom": {"Hf": [[0.88, 5.975, 7.73], [5.914, 7.62, 2.079], [7.888, 10.167, 7.188], [3.425, 3.581, 7.505], [8.223, 8.693, 0.268], [6.164, 7.462, 5.621], [1.06, 9.031, 10.251], [2.281, 8.879, 5.689], [9.997, 3.288, 3.068], [2.641, 4.403, 2.048], [2.792, 8.069, 2.073], [8.716, 0.984, 10.007], [5.861, 8.279, 9.019], [4.232, 10.21, 0.212], [3.535, 6.136, 4.964], [7.797, 4.961, 1.637], [3.049, 0.479, 8.101], [8.915, 4.587, 6.094], [9.626, 7.583, 5.644], [10.525, 10.129, 2.958], [4.94, 0.817, 5.325], [3.208, 6.246, 10.163], [5.618, 3.338, 10.617], [2.058, 1.518, 3.993], [6.79, 2.596, 7.628], [6.119, 4.172, 4.109]], "Mg": [[10.339, 2.395, 7.688], [0.002, 6.24, 0.448], [1.011, 4.018, 5.418], [4.803, 1.77, 2.518], [2.462, 2.153, 0.102], [8.31, 5.585, 9.073], [0.287, 6.35, 3.275]], "O": [[8.295, 3.935, 7.935], [0.171, 4.165, 7.204], [2.357, 0.152, 10.21], [7.779, 8.968, 5.165], [2.864, 2.42, 2.256], [9.143, 3.001, 1.059], [7.624, 7.444, 9.313], [7.885, 6.397, 5.568], [4.212, 6.71, 1.358], [3.672, 0.497, 3.744], [10.308, 2.259, 9.657], [1.228, 9.339, 1.598], [8.096, 3.91, 3.478], [2.985, 8.382, 10.647], [1.667, 6.286, 1.537], [0.293, 1.461, 2.873], [2.41, 2.597, 5.639], [4.674, 6.755, 9.027], [6.046, 3.37, 1.901], [4.533, 1.797, 7.164], [6.969, 2.008, 9.722], [10.406, 10.246, 9.254], [4.287, 9.334, 2.039], [6.467, 5.83, 2.92], [3.442, 10.424, 6.252], [1.117, 4.202, 3.444], [3.729, 4.289, 0.269], [6.317, 8.785, 7.142], [5.352, 5.553, 5.601], [9.958, 4.918, 10.016], [2.5, 5.005, 8.713], [6.703, 0.809, 6.452], [10.333, 5.759, 5.013], [6.209, 0.061, 3.924], [1.681, 9.423, 7.923], [0.935, 7.548, 6.378], [9.084, 10.526, 0.877], [4.615, 1.43, 0.507], [9.8, 5.324, 2.067], [5.249, 3.763, 8.487], [10.227, 8.218, 3.78], [3.934, 4.855, 3.479], [7.474, 9.013, 2.462], [10.101, 8.059, 0.235], [8.878, 0.125, 3.79], [7.047, 4.704, 10.494], [1.06, 3.548, 0.675], [5.227, 7.83, 3.967], [3.893, 7.756, 6.149], [8.711, 1.227, 7.851], [0.861, 0.928, 7.264], [2.295, 7.518, 3.988], [4.57, 10.059, 8.929], [5.056, 2.543, 4.369], [7.714, 9.996, 9.238], [7.672, 6.939, 1.12], [2.428, 5.163, 6.247], [7.081, 3.58, 5.84], [2.646, 2.349, 8.817], [1.24, 7.014, 9.521], [1.252, 10.272, 4.424], [5.976, 8.912, 0.237], [9.846, 9.507, 6.784], [9.577, 6.386, 7.49], [9.96, 3.066, 5.095]], "Si": [[10.314, 3.495, 10.704], [7.557, 9.945, 3.789], [0.253, 10.251, 7.733]]}}, "structure_relaxed_by_dft": {"cubic_cell_side_angstrom": 10.697, "positions_angstrom": {"Hf": [[0.866, 5.96, 7.722], [5.899, 7.6, 2.076], [7.871, 10.139, 7.171], [3.421, 3.587, 7.485], [8.207, 8.681, 0.274], [6.139, 7.441, 5.612], [1.058, 9.017, 10.226], [2.268, 8.865, 5.684], [9.976, 3.28, 3.053], [2.644, 4.394, 2.04], [2.786, 8.052, 2.078], [8.71, 0.984, 9.989], [5.847, 8.266, 9.007], [4.228, 10.181, 0.217], [3.531, 6.128, 4.954], [7.776, 4.953, 1.628], [3.047, 0.487, 8.091], [8.887, 4.575, 6.075], [9.6, 7.563, 5.625], [10.496, 10.112, 2.931], [4.915, 0.82, 5.313], [3.2, 6.238, 10.135], [5.605, 3.33, 10.583], [2.044, 1.52, 3.983], [6.769, 2.574, 7.612], [6.104, 4.163, 4.099]], "Mg": [[10.308, 2.386, 7.643], [0.004, 6.233, 0.447], [1.006, 4.016, 5.409], [4.799, 1.761, 2.511], [2.462, 2.148, 0.107], [8.288, 5.57, 9.045], [0.286, 6.337, 3.265]], "O": [[8.281, 3.913, 7.918], [0.168, 4.156, 7.187], [2.353, 0.155, 10.194], [7.754, 8.944, 5.151], [2.863, 2.414, 2.246], [9.116, 2.991, 1.037], [7.613, 7.431, 9.3], [7.862, 6.377, 5.559], [4.204, 6.692, 1.346], [3.651, 0.486, 3.732], [10.294, 2.257, 9.615], [1.24, 9.325, 1.594], [8.08, 3.903, 3.471], [2.985, 8.367, 10.627], [1.668, 6.272, 1.538], [0.294, 1.457, 2.845], [2.419, 2.59, 5.639], [4.673, 6.731, 8.996], [6.034, 3.375, 1.896], [4.536, 1.805, 7.156], [6.952, 1.996, 9.696], [10.375, 10.229, 9.235], [4.285, 9.312, 2.043], [6.451, 5.822, 2.923], [3.431, 10.406, 6.245], [1.123, 4.185, 3.441], [3.72, 4.28, 0.262], [6.316, 8.752, 7.133], [5.336, 5.531, 5.605], [9.951, 4.917, 9.975], [2.49, 4.991, 8.698], [6.664, 0.787, 6.456], [10.314, 5.739, 4.995], [6.193, 0.07, 3.919], [1.683, 9.398, 7.916], [0.92, 7.533, 6.373], [9.094, 10.512, 0.895], [4.61, 1.43, 0.502], [9.788, 5.298, 2.054], [5.246, 3.763, 8.478], [10.201, 8.2, 3.762], [3.929, 4.85, 3.474], [7.456, 9.003, 2.455], [10.086, 8.049, 0.25], [8.868, 0.132, 3.804], [7.036, 4.696, 10.464], [1.057, 3.542, 0.681], [5.179, 7.793, 3.958], [3.884, 7.744, 6.148], [8.693, 1.217, 7.824], [0.87, 0.929, 7.253], [2.278, 7.498, 3.987], [4.573, 10.04, 8.915], [5.031, 2.54, 4.349], [7.702, 9.977, 9.231], [7.658, 6.925, 1.12], [2.415, 5.162, 6.239], [7.061, 3.556, 5.825], [2.651, 2.351, 8.805], [1.236, 7.005, 9.504], [1.248, 10.254, 4.414], [5.963, 8.892, 0.246], [9.827, 9.485, 6.764], [9.543, 6.367, 7.466], [9.949, 3.046, 5.085]], "Si": [[10.296, 3.49, 10.666], [7.543, 9.933, 3.785], [0.253, 10.229, 7.714]]}}, "run_times": ["melt and quench on the learned potential PET-MAD-S 1.6 (with VASP's single points, to correct its pressure), 6 runs (98 to 101 atoms): 5,892 to 6,505 s each on 4 vCPUs (AMD EPYC).", "r²SCAN+rVV10 relaxation in VASP, 6 runs (98 to 101 atoms): 331 to 961 s each on 16 vCPUs (AMD EPYC).", "r²SCAN response to a field in VASP, 4 runs (98 to 101 atoms): 1,360 to 1,812 s each on 16 vCPUs (AMD EPYC).", "r²SCAN+rVV10 force constants in VASP, 4 runs (98 to 101 atoms): 451 to 840 s each on 16 vCPUs (AMD EPYC, Intel Xeon).", "r²SCAN+rVV10 elastic constants in VASP, 6 runs (98 to 101 atoms): 1,004 to 1,441 s each on 16 vCPUs (AMD EPYC).", "HSE06 levels in VASP, 4 runs (98 to 101 atoms): 209 to 317 s each on 16 vCPUs (AMD EPYC, Intel Xeon).", "r²SCAN optical spectrum in VASP, 4 runs (98 to 101 atoms): 598 to 924 s each on 16 vCPUs (AMD EPYC, Intel Xeon)."]}